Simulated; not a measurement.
{"material": "amorphous Fe₆₅Ge₃₅", "nominal_atomic_percent": {"Fe": 65.0, "Ge": 35.0}, "how_its_cells_were_made": "The learned potential PET-OMat-S 1.0 cooled 4 melts of about 100 atoms (starting temperature 1300 to 1400 K) at 10 to 31 K/ps, with its pressure corrected to DFT's, to 45% of their starting temperature, and then to 300 K in a few ps. VASP, in r²SCAN at one k-point, with collinear spin from a ferromagnetic start, then relaxed each glass's atoms and volume at 0 K. So fast a quench leaves more disorder than a real glass has, and the composition may really crystallise or unmix.", "cell": "Number 2 of 4. One cell's values scatter about the glass's.", "atoms_in_the_cell": {"Fe": 65, "Ge": 35}, "structure": {"method": "A learned potential's quench, relaxed in r²SCAN by VASP.", "cubic_cell_side_angstrom": 10.949, "positions_angstrom": {"Fe": [[9.69, 8.57, 8.37], [1.87, 8.51, 2.73], [1.97, 0.4, 9.66], [0.99, 5.69, 6.0], [9.39, 1.35, 7.06], [0.29, 10.6, 3.2], [10.2, 7.16, 2.97], [0.08, 5.0, 10.28], [9.89, 7.16, 10.63], [9.78, 2.93, 10.94], [1.48, 7.03, 9.5], [6.72, 7.97, 5.32], [7.19, 5.25, 5.49], [1.65, 4.51, 8.31], [5.63, 0.71, 1.09], [3.11, 5.13, 4.6], [2.11, 1.49, 5.0], [5.05, 0.74, 3.54], [5.31, 3.04, 1.9], [5.29, 5.0, 3.32], [7.91, 9.46, 6.82], [4.45, 8.88, 4.17], [4.46, 5.59, 0.88], [9.66, 2.18, 2.54], [5.42, 2.8, 8.23], [4.21, 4.87, 8.74], [4.27, 10.31, 10.53], [3.59, 6.84, 2.78], [8.88, 10.46, 2.22], [2.85, 4.26, 2.09], [4.09, 8.67, 6.68], [5.49, 6.79, 7.55], [1.41, 1.71, 2.42], [7.58, 3.19, 0.84], [10.39, 0.96, 9.46], [2.01, 10.36, 1.03], [8.86, 3.01, 4.83], [1.13, 6.61, 1.02], [7.91, 6.67, 3.58], [1.3, 1.71, 7.52], [4.83, 1.7, 6.02], [1.19, 3.57, 4.01], [6.96, 5.71, 1.14], [4.29, 0.25, 8.16], [1.26, 2.65, 10.42], [9.08, 4.57, 7.05], [6.67, 0.66, 7.4], [9.97, 10.15, 5.84], [1.07, 8.17, 7.07], [7.61, 7.97, 9.64], [6.28, 2.85, 4.38], [4.36, 9.6, 1.88], [0.07, 3.37, 6.13], [8.03, 2.67, 9.08], [9.4, 5.41, 1.48], [7.93, 0.7, 5.02], [9.14, 9.61, 10.72], [4.99, 4.27, 6.19], [0.58, 9.29, 10.03], [6.61, 9.83, 3.12], [8.2, 0.9, 0.26], [9.63, 7.43, 5.88], [6.86, 4.83, 8.21], [2.58, 7.56, 5.08], [8.31, 8.04, 1.6]], "Ge": [[3.21, 7.97, 0.4], [0.35, 10.44, 7.81], [7.24, 2.91, 6.61], [9.82, 5.25, 4.65], [5.69, 3.85, 10.46], [2.63, 3.49, 6.32], [3.2, 2.44, 8.93], [10.47, 3.19, 8.55], [5.78, 9.21, 8.44], [10.62, 1.37, 4.74], [8.65, 9.0, 4.17], [2.67, 10.53, 6.29], [5.61, 6.58, 10.0], [3.36, 1.59, 0.82], [1.33, 6.04, 3.38], [2.82, 9.09, 8.88], [4.9, 6.58, 5.17], [7.9, 6.91, 7.38], [6.72, 9.58, 0.49], [10.59, 6.26, 8.08], [3.01, 6.43, 7.29], [0.41, 3.89, 1.6], [3.83, 2.86, 3.9], [5.77, 10.32, 5.57], [10.71, 0.64, 0.83], [0.48, 8.63, 4.73], [8.42, 5.05, 10.11], [10.8, 8.85, 1.37], [6.07, 1.11, 9.77], [7.72, 4.26, 3.04], [5.89, 7.51, 2.48], [2.51, 4.86, 10.62], [8.37, 10.81, 8.82], [2.75, 10.65, 3.48], [7.31, 1.38, 2.65]]}}, "density": {"method": "The volume that VASP's r²SCAN gave after the learned potential's quench.", "known_error": "Against 31 measured amorphous metals it was 3% high on average, and its root-mean-square error in a change was 9%.", "g_per_cm3": 7.81}}